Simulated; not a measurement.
{"formula": "CuB4O7", "space_group": "Cmcm", "property": "electric field gradients and quadrupole couplings", "method": {"name": "r²SCAN", "program": "dft", "known_error": "In our tests on 74 crystals, none a known magnet or with a U, 83 quadrupole couplings lay typically 10% from the measured ones, but small ones can be far off, and in four salts with nearly degenerate d orbitals Fe's Mössbauer splittings were mostly 1.6 to 3 times too large."}, "notes": ["The gradients are for atoms at rest. Vzz is the tensor's principal value of largest size. A coupling is the size of eQVzz/h, for the isotope's tabulated quadrupole moment Q (Stone, IAEA, INDC(NDS)-0833, 2021). A site's number counts its element's sites in the structure's order.", "The gradients are those of the magnetic state, whose order, uneven filling of the orbitals or slight distortion can give a site a gradient or an asymmetry that the structure's symmetry forbids. Where it makes a site's atoms differ, the largest is given. An NQR line leaves out the hyperfine field of that order, which would split it.", "The remaining notes are on the crystal's structure and ground state.", "r²SCAN can choose the wrong magnetic order, or give one to a crystal that really has none."], "caution": "Some of these results are doubtful; see the notes after them.", "structure": {"cell": {"a": 10.8, "b": 6.475, "c": 5.108}, "sites": [["Cu", "4c", 0, 0.2209, 0.25], ["B", "8e", 0.2031, 0, 0], ["B", "8g", 0.1139, 0.6869, 0.25], ["O", "4c", 0, 0.576, 0.25], ["O", "8g", 0.2205, 0.5226, 0.25], ["O", "16h", 0.127, 0.1834, 0.5201]], "relaxed_in": "r²SCAN", "starting_structure": "a calculated one from the Materials Project"}, "values": {"sites": {"Cu": {"Vzz_1e21_V_per_m2": -15.6, "asymmetry": 0.04, "Vzz_axis": "along b", "isotope": "63Cu", "quadrupole_coupling_size_MHz": 83.2, "highest_NQR_line_MHz": 41.6}, "B1": {"Vzz_1e21_V_per_m2": -0.64, "asymmetry": 0.25, "isotope": "11B", "quadrupole_coupling_size_MHz": 0.632, "highest_NQR_line_MHz": 0.319}, "B2": {"Vzz_1e21_V_per_m2": 0.78, "asymmetry": 0.91, "isotope": "11B", "quadrupole_coupling_size_MHz": 0.765, "highest_NQR_line_MHz": 0.432}, "O1": {"Vzz_1e21_V_per_m2": 9.93, "asymmetry": 0.98, "isotope": "17O", "quadrupole_coupling_size_MHz": 6.15, "highest_NQR_line_MHz": 1.63}, "O2": {"Vzz_1e21_V_per_m2": -13.7, "asymmetry": 0.13, "isotope": "17O", "quadrupole_coupling_size_MHz": 8.51, "highest_NQR_line_MHz": 2.54}, "O3": {"Vzz_1e21_V_per_m2": -11.5, "asymmetry": 0.48, "isotope": "17O", "quadrupole_coupling_size_MHz": 7.14, "highest_NQR_line_MHz": 2.06}}}, "ground_state": {"method": "r²SCAN", "program": "dft", "energy_above_hull_meV_per_atom": 25, "magnetic_order": "antiferromagnetic"}, "notes_on_the_results": {"notes": ["By Löwdin's projections, Cu's d orbitals hold 9.26 electrons, and dxy + dx²−y² − (dxz + dyz)/2 − dz² is −0.66, with z along the axis of Vzz. These counts move charge from anions to cations, so they compare only between sites with like neighbours, and to about 0.03 electron. A positive imbalance makes Vzz more positive, but uneven p orbitals, which aren't counted, often outweigh it.", "Where the asymmetry is near 1, Vzz's sign and axis say little.", "The remaining notes are on the crystal's structure and ground state.", "Without a U, the gap in r²SCAN of a compound with moments on an open d shell can be several times too narrow."]}, "run_times": {"this_property": ["r²SCAN single point with electric field gradients (48 atoms, 108 k-points, spin-polarised): 26 s on 16 vCPUs (AMD EPYC).", "r²SCAN single point (48 atoms, 108 k-points, spin-polarised): 47 s on 16 vCPUs (Intel Xeon).", "Together these used 19 vCPU-minutes."]}}